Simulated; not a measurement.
{"formula": "Sc4SiSb", "space_group": "C2/c", "property": "Bader charges", "method": {"name": "r²SCAN, with Bader's analysis of the density", "program": "our DFT code", "known_error": "In our tests on over 100 crystals, our DFT code's and VASP's mean charges of an element differed by 0.01 e in the median, and by about 0.3 e at most, in perchlorates, where our DFT code's match a calculation with all the electrons."}, "notes": ["A Bader charge is not an oxidation state: in a salt it's usually smaller, and in an alloy it also counts how the atoms share the space.", "Our own script averages the atoms' charges, and gives any maximum of the density on a bond between two like atoms of a non-metal or metalloid to those atoms.", "Electrons between the atoms, as in an electride, count as an atom's unless the density has a maximum there.", "The values leave out spin–orbit coupling."], "caution": "The crystal's structure or ground state is in some doubt; see the notes after the results.", "structure": {"cell": {"a": 8.081, "b": 12.568, "c": 5.586, "beta": 112.82}, "sites": [["Sc", "8f", 0.1058, 0.1809, 0.0639], ["Sc", "8f", 0.2077, 0.4157, 0.3451], ["Si", "4e", 0, 0.9991, 0.25], ["Sb", "4e", 0, 0.6196, 0.25]], "relaxed_in": "r²SCAN", "starting_structure": "a calculated one from the Alexandria database"}, "values": {"mean_charges_e": {"Sc": 1.1, "Si": -2.21, "Sb": -2.18}, "mean_basin_volumes_Å3": {"Sc": 15.7, "Si": 28.7, "Sb": 39.1}}, "ground_state": {"method": "r²SCAN", "program": "our DFT code", "energy_above_hull_meV_per_atom": 111, "magnetic_order": "ferromagnetic", "kind_of_order_is_decided_in_this_method": false}, "notes_on_the_results": {"notes": ["The remaining notes are on the crystal's structure and ground state.", "The magnetic order is undecided, since the lowest states are too close to rank with confidence. DFT often gives a metal weak moments that the real one lacks, so this one's may not be real."]}, "run_times": {"this_property": ["Our DFT code, r²SCAN single point with Bader charges (12 atoms, 360 k-points, spin-polarised): 4.0 min on 16 vCPUs (Intel Xeon)."]}}